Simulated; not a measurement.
{"formula": "Cs2Sn2O3", "space_group": "Pnma", "property": "effective masses", "method": {"name": "r²SCAN+rVV10 without spin–orbit coupling or phonons, as the bare bands' conductivity masses, averaged over each edge's carriers at 300 K", "program": "The DFT code and BoltzTraP2 26.3.1", "known_error": "We have no test on bands as narrow as its holes', whose masses depend strongly on the functional, and whose real carriers often hop as small polarons, while in our tests the electrons' masses of 12 semiconductors were 8% off HSE06's."}, "notes": ["A carrier's mass is the harmonic mean over directions.", "The distance to the next band is the least at one k-point, among the states within 0.1 eV of the edge.", "Coordinates of k are in the reciprocal axes of the conventional cell.", "The remaining notes are on the crystal's structure and ground state.", "The gap in r²SCAN+rVV10 is typically 20 to 30% too narrow, by our tests."], "caution": "Some of these results are doubtful; see the notes after them.", "structure": {"cell": {"a": 13.623, "b": 6.087, "c": 8.839}, "sites": [["Cs", "4c", 0.0934, 0.25, 0.1662], ["Cs", "4c", 0.3701, 0.25, 0.9693], ["Sn", "4c", 0.1318, 0.25, 0.7221], ["Sn", "4c", 0.303, 0.25, 0.4226], ["O", "4c", 0.1587, 0.25, 0.4944], ["O", "8d", 0.2264, 0.5026, 0.7691]], "relaxed_in": "r²SCAN+rVV10", "starting_structure": "a measured one from the Crystallography Open Database"}, "values": {"electron_mass_mₑ": 1.9, "electron_masses_by_direction_mₑ": {"along b": 1.0, "along a": 3.1, "along c": 3.2}, "electron_density_of_states_mass_mₑ": 5.7, "effective_density_of_conduction_states_at_300_K_per_cm3": 3.4e+20, "conduction_bottom_at": "near k = (0, 0.3, 0.32)", "distance_to_the_next_conduction_band_eV": 0.0, "hole_mass_mₑ": 3.5, "hole_masses_by_direction_mₑ": {"along c": 2.5, "along a": 3.2, "along b": 6.7}, "hole_density_of_states_mass_mₑ": 6.9, "effective_density_of_valence_states_at_300_K_per_cm3": 4.5e+20, "valence_top_at": "near k = (0, 0, 0.2)", "distance_to_the_next_valence_band_eV": 0.0}, "ground_state": {"method": "r²SCAN+rVV10", "program": "dft", "energy_above_hull_meV_per_atom": 0, "magnetic_order": "none"}, "notes_on_the_results": {"notes": ["A check of the slopes at some points suggests that the interpolation makes the holes about 7% too light."]}, "run_times": {"this_property": ["r²SCAN+rVV10 single point with band energies, 6 runs (28 atoms, 12 k-points): from 19 s (bands at 24 k-points) to 90 s (bands at 320 k-points) on 16 vCPUs (AMD EPYC), summing to 6.2 min.", "r²SCAN+rVV10 single point with band energies (28 atoms, 12 k-points, bands at 2 k-points): 29 s on 4 vCPUs (AMD EPYC).", "BoltzTraP2, band interpolation and Boltzmann transport (28 atoms, 9 bands, 674 irreducible k-points): 14 s on 4 vCPUs (Intel Xeon).", "Together these used 1.7 vCPU-hours."]}}